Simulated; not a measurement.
{"formula": "PtSi3P2", "space_group": "P1", "property": "point defect", "of": {"defect": "O on P's site", "site": ["P", "1a", 0.9427, 0.5554, 0.6046]}, "method": {"name": "HSE06 supercell at one k-point, with the atoms held where r²SCAN left them after a search in PBEsol, and corrected for its size", "program": "VASP 6.6.1, with our DFT code for the band gap and the permittivities, our DFT code for the step to the valence-band top, and pydefect 0.10.1 for the correction", "known_error": "Twenty donors' levels were 0.13 eV from measured ones on average, but the eight deeper than 0.1 eV were 0.3 off and the worst 1.2. Any check of this hybrid's levels against measurement, here or in the notes, used r²SCAN's step from the supercell's highest filled level to the valence-band top. None was repeated with the hybrid's own step, which is used here. That step is calculated in our DFT code, and is taken to be the same in VASP."}, "notes": ["Only the nearest neighbours are listed, so longer bonds may be left out."], "values": {"host_band_gap_eV": 1.02, "stable_charges": [1, 0, -1], "transition_levels": [{"charges": "+1/0", "above_valence_band_eV": 0.6, "below_conduction_band_eV": 0.42}, {"charges": "0/-1", "above_valence_band_eV": 0.85, "below_conduction_band_eV": 0.17}]}, "structure": {"cell": {"a": 4.868, "b": 5.502, "c": 8.104, "alpha": 91.51, "beta": 93.48, "gamma": 108.03}, "sites": [["Pt", "1a", 0, 0, 0], ["Pt", "1a", 0.1471, 0.283, 0.442], ["Si", "1a", 0.2045, 0.7375, 0.8379], ["Si", "1a", 0.3245, 0.0389, 0.2457], ["Si", "1a", 0.5012, 0.3092, 0.6743], ["Si", "1a", 0.7083, 0.6155, 0.1107], ["Si", "1a", 0.8134, 0.2471, 0.1961], ["Si", "1a", 0.8156, 0.8932, 0.5152], ["P", "1a", 0.339, 0.403, 0.9203], ["P", "1a", 0.4431, 0.682, 0.3273], ["P", "1a", 0.6423, 0.9778, 0.7593], ["P", "1a", 0.9427, 0.5554, 0.6046]], "relaxed_in": "r²SCAN", "starting_structure": "a calculated one from the Materials Project"}, "ground_state": {"method": "r²SCAN", "program": "our DFT code", "energy_above_hull_meV_per_atom": 0, "magnetic_order": "none"}, "notes_on_the_results": {"notes": ["Charges from +1 to −3 were calculated, in a supercell of 48 atoms whose images lie 9.7 Å apart. There, at one mean-value k-point, away from Γ, VASP relaxed 21 defect structures with PBEsol, and then, with r²SCAN, the best at each charge that the defect held. A relaxation stops, often at its first step in the second functional, once it is predicted to gain under 4 meV more in the first or 8 meV in the second, and that gain is counted. One that runs out of steps may have up to 50 meV left. The size correction (after Kumagai and Oba) uses a static permittivity of 17.3 to 18.7 by axis. Of three sites it is on the one that is lowest at a charge of +1, by 0.05 and 0.72 eV in PBEsol. Its other charges were started only there, and on another site its levels may differ. Of the four sites that P has, only three were calculated.", "VASP then ran HSE06 on four of the defect's structures and on the perfect cell, with the atoms held. Those are the states that were stable in r²SCAN or might become so, and the hybrid hasn't tested any other charge. The valence-band top is the perfect cell's highest level, moved by HSE06's own step from its k-point to the true top, and the gap of 1.0 eV is HSE06's by our DFT code. These values leave out spin–orbit coupling, which narrows the ground state's gap by 0.02 eV. The step from the perfect cell's highest filled level to the valence-band top is 0.50 eV, by two HSE06 runs in our DFT code on r²SCAN's structures: the perfect supercell at its one k-point, and the crystal's own cell on a k-mesh. Having only one k-point shifts that level, usually downwards through the exact exchange, and counting the step from it cancels that error.", "As the Fermi level rises through the gap, the defect's charge goes from +1 to 0, then −1. (+1/0) lies 0.60 eV above the valence-band top and 0.42 eV below the conduction-band bottom. (0/−1) lies 0.85 eV above the valence-band top and 0.17 eV below the conduction-band bottom.", "Counting from the valence-band top, the study from r²SCAN's energies, in the same gap, has (+1/0) at 0.58 eV; (0/−1) at 0.92 eV.", "At a charge of +1, it has 3 Si at 1.87 to 1.91 Å, where P had 3 Si at 2.24 to 2.27 Å and 1 Pt at 2.44 Å (of which 1 Pt is now 3.19 Å away), and lies 0.6 Å off the site. At a charge of 0, with one unpaired electron and 40% of the atoms' spin on one Si, it has 2 Si at 1.70 Å, where P had 3 Si at 2.24 to 2.27 Å and 1 Pt at 2.44 Å (of which 1 Pt is now 3.06 Å away and 1 Si is now 2.87 Å away), and lies 0.8 Å off the site. At a charge of −1, it has 2 Si at 1.67 to 1.69 Å, where P had 3 Si at 2.24 to 2.27 Å and 1 Pt at 2.44 Å (of which 1 Pt is now 3.09 Å away and 1 Si is now 2.92 Å away), and lies 1.0 Å off the site.", "The remaining notes are on the crystal's structure and ground state.", "At its size, the gap in r²SCAN is typically 20 to 40% too narrow, by our tests, and can be under half the real one."]}, "run_times": {"this_property": ["Our DFT code, r²SCAN single point (12 atoms, 48 k-points): 16 s on 4 vCPUs (AMD EPYC).", "Our DFT code, HSE06 single point with band energies (12 atoms, 80 k-points, bands at 7 k-points): 3.8 min on 16 vCPUs (AMD EPYC).", "Our DFT code, r²SCAN single point with band energies (12 atoms, 96 k-points, bands at 4 k-points): 19 s on 4 vCPUs (AMD EPYC).", "Our DFT code, r²SCAN DFPT Γ-point phonons, permittivity and Born charges with their ground state (12 atoms, 120 k-points, further k-points of its own for the field's response): 2.0 min on 16 vCPUs (AMD EPYC).", "pydefect, finite-size charge corrections, 25 runs: 1 to 3 s each on 4 vCPUs (AMD EPYC), summing to 50 s.", "Our DFT code, HSE06 single point of the perfect supercell for the step to the valence-band top (48 atoms, 1 k-point): 22 s on 16 vCPUs (Intel Xeon).", "Our DFT code, HSE06 single point with band edges for the step to the valence-band top (12 atoms, 90 k-points): 24 s on 16 vCPUs (Intel Xeon).", "Its runs, timed or not, include those on the perfect crystal, and the semilocal search for the defect's structures."]}}